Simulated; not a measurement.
{"property": "adsorption energy", "adsorbate": "O", "adsorbate_name": "oxygen atom", "adsorbate_formula": "O", "surface": "bare tetragonal W₂N(001), of the β-Mo₂N type", "series": ["Adsorption of single atoms on bare tetragonal W₂N(001), of the β-Mo₂N type, changing the element", "Adsorption of OHx on bare tetragonal W₂N(001), of the β-Mo₂N type, changing the number of H", "Adsorption of O on the bare (100) faces of cubic nitrides and carbides, changing the compound"], "definition": "The energy of the slab with one adsorbate, less those of the relaxed clean slab and the free adsorbate, so that a negative one means binding. It has no zero-point, thermal or spin–orbit term.", "method": "Plane-wave PAW DFT, with a dipole correction and Gaussian smearing of 0.2 eV, extrapolated to none. r²SCAN+rVV10 relaxed the slabs at a cutoff of 570 eV with a shifted 2×2 mesh, and their energies are single points with a Γ-centred 3×3 mesh. rev-vdW-DF2, vdW-DF2 and RPBE each relaxed the lowest structure and its references again, with no search of its own (so a looser form may be lower in it) and with the slab scaled to its own lattice, at 510 eV (570 for vdW-DF2). The free adsorbate is in a box, at Γ with 0.01 eV of smearing. The DFT code's cutoffs are the middle of a smooth edge, and its single points have its search for lower electronic states. The slab's runs have no spin, and that with the adsorbate was tested for a magnetic state.", "slab": "The slab was cut from the bulk crystal, with 4 atomic layers. The lowest 2 are held at the bulk's places. The best arrangements from annealing with the learned potential PET-MAD-S were at most 0.01 eV lower in DFT. Its cell has 64 W and 32 N, and one adsorbate on one side, which is 0.68 per nm².", "search": "The learned potential PET-MAD with D3 and another learned potential proposed poses from 128 starts and 8 further moves. DFT took a few steps in 9 trials, and went on to relax 2. The search didn't look for reactions with the surface or for sites beneath it, which may lie lower. Starts were put in contact, so a barrier may lie between the gas and a structure here.", "known_errors": "Against 5 measured energies of small molecules on RuO₂, IrO₂ and TiN, r²SCAN+rVV10 failed our check. It missed them by 0.47 eV on average (41% of their mean), mostly binding too strongly. The other methods' errors in the energies were 31% in rev-vdW-DF2, 17% in vdW-DF2 and 36% in RPBE. Against the RPA on its own structures, on Cu, Ru, Mo and TiN, r²SCAN+rVV10 bound molecules more strongly by 0.42 eV on average (44%, in 38 cases), and atoms and radicals by 0.45 eV (12%, in 17). rev-vdW-DF2 did so by 21% and 13%. In 70 random cases, two searches that were at least as thorough as this one differed by over 0.05 eV in five (by up to 1.2 eV, or about 50%), and in a sixth only one of them found a minimum with the molecule whole. So a lower structure is missed in a few per cent or more. In 25 cases, 1.3 to 2 times the area moved the energy by 0.02 eV on average (1%), and 0.19 at most. On ten metallic faces two more held layers moved CO's and O's energies by 0.06 eV on average (2%), and by 0.13 at most.", "notes": ["This ordered crystal is a model of the cubic phase, whose N atoms are disordered.", "The energies here count from a higher, metastable form."], "adsorption_energy_eV": {"r²SCAN+rVV10": -6.69, "rev-vdW-DF2": -6.76, "vdW-DF2": -6.74, "RPBE": -6.36}, "agreement": "The 4 functionals agree on the sign. They span 0.40 eV, or 6% of r²SCAN+rVV10's value.", "the_same_from_half_of_O2_eV": {"r²SCAN+rVV10": -3.86, "rev-vdW-DF2": -3.67, "vdW-DF2": -4.04, "RPBE": -3.46}, "in_r²SCAN+rVV10": {"geometry": {"about": "A bond here is a distance within 0.4 Å of the sum of two covalent radii, or 0.3 Å with H.", "binding": "It is bonded to 1 W of the surface.", "bonds_to_the_surface": {"adsorbate O to surface W (which had 3 N among its neighbours)": {"ang": [1.71], "bond_index_ICOBI": [1.82]}}, "height_of_its_lowest_O_over_the_outermost_N_and_W_ang": 1.88, "largest_move_in_the_slab_but_for_H_ang": {"W": 0.3}, "shortest_distance_to_its_periodic_images_ang": 12.1}, "parts_of_the_energy_eV": {"straining_the_slab": 1.14, "joining_the_two_in_those_shapes": -7.83}, "rVV10's_term_within_the_whole_eV": -0.06, "bader_charges_e": {"net_on_the_adsorbate's_atoms": -0.91, "at_its_closest_bonds_before_and_after": {"surface W (which had 3 N among its neighbours)": [1.0, 1.59]}}, "work_function_clean_and_covered_eV": [3.88, 4.13], "d_band_centre_of_the_clean_site_from_the_fermi_level_eV": {"W": -0.34}, "moments_muB": {"free_adsorbate": 2.0, "clean_slab": 0.0, "slab_with_the_adsorbate": 0.0, "of_which_on_the_adsorbate_by_hirshfeld": 0.0}, "vibrations": {"about": "Harmonic and unscaled. The slab is fixed. Modes against the surface are rough, and those under 100 cm⁻¹ aren't listed.", "adsorbed_per_cm": [921, 200, 141], "change_of_zero_point_energy_on_adsorption_eV": 0.08}, "other_relaxed_structures": [{"binding": "It is bonded to 2 W of the surface.", "closest_bonds": ["adsorbate O to surface W (which had 3 N among its neighbours), 1.91 Å", "adsorbate O to surface W (which had 2 N among its neighbours), 2.05 Å"], "energy_from_the_same_zero_eV": -6.43}], "structure": {"about": "In Å, from the slab's nearest atom, with z along the outward normal.", "cell_ang": [[12.103, 0.0, 0.0], [0.0, 12.103, 0.0], [0.0, 0.0, 23.0]], "adsorbate": ["O 0.02 -0.02 1.71"], "nearest_atoms_of_the_slab": ["W 0.00 0.00 0.00", "N -1.55 -1.53 -0.21", "N 1.53 1.55 -0.21", "W -0.04 -3.02 -0.43", "W 3.02 0.04 -0.43", "W -3.04 -0.03 -0.43", "W 0.03 3.04 -0.43", "N -0.01 0.01 -2.28", "W 1.49 -1.49 -2.02", "W -1.50 1.50 -2.03"]}}, "as_the_other_functionals_relaxed_it": {"rev-vdW-DF2": {"lattice_longer_by_percent": 0.4, "bond_from_its_O_to_W_ang": 1.72}, "vdW-DF2": {"lattice_longer_by_percent": 2.9, "bond_from_its_O_to_W_ang": 1.74}, "RPBE": {"lattice_longer_by_percent": 1.2, "bond_from_its_O_to_W_ang": 1.73}}, "orbital_levels_from_the_vacuum_eV": {"about": "An empty level within 1.2 eV of the vacuum is left out.", "r²SCAN+rVV10": {"free_adsorbate": {"highest_filled": -7.89, "lowest_empty": -5.43}}}, "runs_below": "They are those on the slab with its adsorbate, and any that ran out of memory. The references' had like inputs, and are left out with their warnings. The first steps were stopped after six on purpose, which the DFT code can call a failure.", "run_times": ["relaxations with a learned potential, and not DFT (97 atoms): 8 s on one shared H100.", "search for poses with the learned potential PET-MAD-S 1.6.0 and D3 (97 atoms): 370 s on 16 vCPUs (Intel Xeon).", "r²SCAN+rVV10 first steps from several poses in the DFT code, 3 runs (97 atoms): 188 to 756 s each on 8 vCPUs (AMD EPYC).", "r²SCAN+rVV10 relaxation (97 atoms): 79 s on 8 vCPUs (AMD EPYC).", "r²SCAN+rVV10 forces at displaced structures, for vibrations, in the DFT code (97 atoms): 407 s on 8 vCPUs (AMD EPYC).", "r²SCAN+rVV10 single point (97 atoms): 1,324 s on 32 vCPUs (AMD EPYC).", "r²SCAN+rVV10 single point (97 atoms): 344 s on 16 vCPUs (AMD EPYC).", "rev-vdW-DF2 relaxation (97 atoms): 317 s on 8 vCPUs (Intel Xeon).", "rev-vdW-DF2 single point (97 atoms): 75 s on 16 vCPUs (AMD EPYC).", "vdW-DF2 relaxation (97 atoms): 160 s on 8 vCPUs (AMD EPYC).", "vdW-DF2 single point (97 atoms): 105 s on 16 vCPUs (Intel Xeon).", "RPBE relaxation (97 atoms): 114 s on 8 vCPUs (AMD EPYC).", "RPBE single point (97 atoms): 147 s on 16 vCPUs (Intel Xeon)."]}